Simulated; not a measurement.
{"formula": "Ca3Ru4Ga4", "space_group": "I-43m", "property": "electric field gradients and quadrupole couplings", "method": {"name": "r²SCAN", "program": "dft", "known_error": "In our tests on 74 crystals, 83 quadrupole couplings of various elements lay typically 10% from the measured ones, and within 25% four times in five, though small ones can be far off."}, "notes": ["The gradients are for atoms at rest. Vzz is the tensor's principal value of largest size. A coupling is the size of eQVzz/h, for the isotope's tabulated quadrupole moment Q (Stone, IAEA, INDC(NDS)-0833, 2021)."], "caution": "Some of these results are doubtful; see the notes after them.", "values": {"sites": {"Ca": {"Vzz_1e21_V_per_m2": -4.84, "asymmetry": 0.0, "isotope": "43Ca", "quadrupole_coupling_size_MHz": 4.78, "highest_NQR_line_MHz": 1.02}, "Ru": {"Vzz_1e21_V_per_m2": -6.77, "asymmetry": 0.0, "isotope": "101Ru", "quadrupole_coupling_size_MHz": 75.3, "highest_NQR_line_MHz": 22.6}, "Ga": {"Vzz_1e21_V_per_m2": -11.0, "asymmetry": 0.0, "Vzz_axis": "along ⟨111⟩ (towards a neighbouring Ru)", "isotope": "69Ga", "quadrupole_coupling_size_MHz": 45.3, "highest_NQR_line_MHz": 22.6}}}, "structure": {"cell": {"a": 7.624}, "sites": [["Ca", "6b", 0, 0.5, 0.5], ["Ru", "8c", 0.1218, 0.1218, 0.1218], ["Ga", "8c", 0.3044, 0.3044, 0.3044]], "relaxed_in": "r²SCAN", "starting_structure": "a calculated one from the Open Quantum Materials Database"}, "ground_state": {"method": "r²SCAN", "program": "dft", "energy_above_hull_meV_per_atom": 14, "magnetic_order": "none"}, "notes_on_the_results": {"notes": ["Among the atoms of Ga, Vzz lies along 4 different directions.", "By Löwdin's projections, Ga's p orbital along the axis of Vzz holds 0.79 electrons, and the two across it 0.75 each on average. These counts move charge from anions to cations, so they compare only between sites with like neighbours, and to about 0.03 electron. In our tests an imbalance of under 0.2 electron followed the gradient poorly.", "At Ca and Ru, a coarser mesh of k-points may change the gradient by up to a quarter, or by 0.04 × 10²¹ V/m² where it is small."]}, "run_times": {"this_property": ["r²SCAN single point with electric field gradients, 2 runs (11 atoms): 16 s (8×8×8 k-mesh) and 23 s (10×10×10 k-mesh) on 4 vCPUs (AMD EPYC).", "r²SCAN single point (11 atoms, 8×8×8 k-mesh): 24 s on 4 vCPUs (AMD EPYC).", "Together these used 4.2 vCPU-minutes."]}}